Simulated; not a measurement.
{"subject": "A step of wet etching: the Si–O bond of SiH(OSiH₃)₂–OSiH₃, attacked in water by HF with H₃O⁺, with 3 further water molecules", "context": "The cluster is a free molecule that stands for one site of hydrogen silsesquioxane, with no lattice to hold it. The etchant is met in acidified HF. Clusters and etchants are crossed systematically, so this needn't be a workable etch, and one step's rate isn't a film's etch rate.", "cluster_smiles": "[SiH3]O[SiH:1](O[SiH3])[O:2][SiH3]", "etchant_smiles": "[FH:3].[OH3+]", "numbered_atoms": "1 is the centre, 2 leaves it, and 3 or an atom like it attacks. Protons on N, O, S and halogens are free to move, so the names are of the starting forms.", "total_charge": 1, "method": {"search": "A learned potential (OrbMol-v2), with a correction for the solvent that we fitted to DFT, searched at random for the complexes, intermediates and saddles, with protons passing directly or by way of the other molecules. It kept only paths on which the named etchant breaks the named bond, though a water may bind the centre too, and which leave the cluster's other bonds whole. So an attack by another of the molecules, on another bond or on a capping group may be faster. Most of that search ran on a quicker network that we taught to copy the potential, which then refined the lowest. All structures are closed shells, so no path by way of radicals, or of the solid's own electrons and holes, was searched.", "structures_and_vibrations": "B3LYP-D4 in PySCF, in a C-PCM continuum of water with SMD's radii (but at least 2 Å for metals), then converged the lowest candidates, followed each saddle downhill to both its ends by relaxations in short steps, and gave the vibrations, by differences of its forces. Its basis is def2-SVP on H to F, and def2-TZVP on heavier atoms without the main groups' f functions, with diffuse functions on N, chalcogens and halogens. Every structure, vibration and energy here is from DFT or beyond. ", "energies": "Final energies are single points by PySCF, in the def2-TZVPD basis with density fitting, in SMD's continuum of water at 25 °C, with SMD18's radii for Br and I and at least 2 Å for each metal. Elements past Kr have def2's scalar-relativistic core potentials, and there is no other relativity, no spin–orbit coupling and no counterpoise correction. The second continuum is C-PCM, with 1.2 times the van der Waals radii (1.32 Å for H, and at least 2.4 Å for metals) and no surface tensions. The values in a vacuum are on the same structures. There most ions with two or more negative charges don't bind their last electrons, which only the basis holds in. CCSD(T) is a composite estimate of its basis limit in a vacuum, with ωB97M-V's solvation energy added: Hartree–Fock in quadruple zeta, MP2's correlation extrapolated from triple and quadruple zeta (both by PySCF), and Psi4's DLPNO-CCSD(T) less its local MP2 in triple zeta, with its normal cut-offs, but for a tight one on pairs and looser ones on triples. The bases are jun-cc-pV(n+d)Z for H, B to F and Al to Cl, cc-pwCVnZ for the d block, and aug-cc-pwCVnZ less its highest diffuse shell for the heavier p block, with core potentials from Cu on. The d block's outer cores and the heavier p block's d shells are correlated, and other cores are frozen. On 14 small reactions of ours, the local approximation was 0.014 eV (0.6% of their mean size) from canonical CCSD(T) on average, and at most 0.04 eV (3%), and bound every complex a little too weakly. ωB97M-V was repeated in def2-QZVPPD, as a check of the basis. Psi4 repeated ωB97M-V as a second code, with PCMSolver's IEF-PCM on the same spheres, in the median of five tilings. It began from PySCF's orbitals in a small basis, and took from PySCF SMD's surface tensions and any core potentials' integrals.", "charges_and_bond_orders": "Charges, Wiberg's bond orders (both in intrinsic atomic orbitals) and frontier levels are ωB97M-V's in SMD. Atoms are numbered by their lines in that point's own structure, and angles are in degrees.", "free_energies": "A free energy adds to each method's energy the zero-point and thermal terms of a rigid rotor and harmonic oscillator, with Grimme's free-rotor entropy for soft modes, at 1 mol/L. Each state is the lowest arrangement that was found for it, with no symmetry number or entropy of conformers, so values are for one bond. Changes of conformer and of hydrogen bonds, the moves of protons away from an intermediate's centre or within the reactants' and products' complexes, and a metal's uptake of water are all taken to be fast.", "barriers_and_rates": "The barrier is the largest rise in free energy along the path, from the separate reactants, their complex, or any intermediate that is reached before that rise's top. B3LYP-D4, with estimated thermal terms, judges which minima off the path are so reached. But where such a minimum seemed deep enough to raise the barrier, and its way in lay within about 30 kJ/mol of that top, ωB97M-V at 25 °C settles it for all methods. Every method's barrier is along the path that is lowest by ωB97M-V, which needn't be its own lowest. Rates are Eyring's, with no tunnelling or recrossing. The continuum is that of pure water at 25 °C at every temperature, which is a rough stand-in for a hot or concentrated bath, and its own entropy is counted in the energy. Bringing molecules together costs a gas's entropy here, so a barrier from the separate reactants probably grows too fast with temperature, by roughly 15 kJ/mol in 100 K, and these rates give no reliable activation energy."}, "known_errors": "These calculations missed their check against measurements, in every method. On 31 measured rates of molecules in water, ωB97M-V's barriers are 13 kJ/mol (17%) off on average, which is over a hundredfold in rate. It orders 49 of 53 clearly different pairs of molecules' rates rightly, but its differences are about as far off as the measured ones are large. Against 19 etch rates of Si, Ge and their compounds, each taken as one site's barrier, it's 27 kJ/mol (30%) off, and orders only 16 of 21 clear pairs rightly, so it doesn't predict selectivities. Its 22 activation energies are 30 kJ/mol (51%) too low on average. No molecule tested an oxidation, fluoride's attack on Si, or any bond of Si or Ge but Si–O, and nothing tested HfO₂, ZrO₂, a low-k film or any III–V compound but AlN. For Si–O bonds, ωB97M-V's barriers are 13 kJ/mol (19%) too high on average for four methylsiloxanes with H₃O⁺ and OH⁻, but 30 (30%) too low against six etch rates of silica. In our own tests, three new searches in place of the one, with an earlier and less thorough way of following them up, moved 102 barriers by 4 kJ/mol (6%) on average, 13 of them by over 10, and by at most 26. Converging and vibrating the structures again in a triple-zeta basis on every atom moved 21 smaller cases' barriers by 1.2 kJ/mol (1.4%) on average, and by at most 4. The forces leave out the grid's response. Adding it, on a finer grid, moved 34 structures' free energies by 0.3 kJ/mol on average (0.4% of a typical barrier), and by at most 3.", "separate_reactants": {"about": "The zero of every level is the cluster alone at 1 mol/L, and the etchant together with its waters at 1 mol/L, each in the continuum. That leaves out the coming together of HF and H₃O⁺ from a dilute bath, whose free energy is +21 kJ/mol by ωB97M-V at 1 mol/L, from three waters round each.", "cluster": {"centre": "Si3", "centre's_charge": 1.69, "centre's_neighbours": [{"atoms": "Si3–O6", "group": "O(Si), which leaves", "length_ang": 1.628, "bond_order": 0.73, "charge": -1.02, "hydrogen_bonds_accepted": 0}, {"atoms": "Si3–O2", "group": "O(Si)", "length_ang": 1.627, "bond_order": 0.73, "charge": -1.02, "hydrogen_bonds_accepted": 0, "angle_from_the_leaving_atom": 110}, {"atoms": "Si3–O4", "group": "O(Si)", "length_ang": 1.628, "bond_order": 0.73, "charge": -1.02, "hydrogen_bonds_accepted": 0, "angle_from_the_leaving_atom": 110}, {"atoms": "Si3–H11", "group": "H", "length_ang": 1.463, "bond_order": 0.85, "charge": -0.19, "angle_from_the_leaving_atom": 109}], "highest_filled_eV": -10.949, "lowest_empty_eV": 0.882}, "etchant_with_its_waters": {"molecules": "HF + H₃O⁺ + 3 H₂O", "highest_filled_eV": -12.274, "imaginary_modes_counted_as_real_per_cm": ["30i"]}}, "mechanism": "associative: the centre takes a new group, and the bond breaks afterwards", "lowest_path_found": [{"point": "the reactants' complex", "molecules": "Si₄H₁₀O₃ + HF + H₃O⁺ + 3 H₂O", "free_energy_at_25_C_kJ_per_mol": {"ωB97M-V": 37.2, "PBE0-D3(BJ)": 35.1, "r²SCAN-D4": 37.4, "LC-ωPBE-D3(BJ)": 37.3, "ωB97M-V in C-PCM": 44.4}, "energy_without_thermal_terms_by_ωB97M-V_kJ_per_mol": -31.0, "centre": "Si3", "centre's_charge": 1.68, "centre's_neighbours": [{"atoms": "Si3–O6", "group": "O(Si), which leaves", "length_ang": 1.636, "bond_order": 0.72, "charge": -1.0, "hydrogen_bonds_accepted": 1}, {"atoms": "Si3–O2", "group": "O(Si)", "length_ang": 1.615, "bond_order": 0.77, "charge": -1.0, "hydrogen_bonds_accepted": 0, "angle_from_the_leaving_atom": 108}, {"atoms": "Si3–O4", "group": "O(Si)", "length_ang": 1.641, "bond_order": 0.71, "charge": -1.0, "hydrogen_bonds_accepted": 1, "angle_from_the_leaving_atom": 108}, {"atoms": "Si3–H16", "group": "H", "length_ang": 1.466, "bond_order": 0.84, "charge": -0.19, "angle_from_the_leaving_atom": 111}], "imaginary_modes_counted_as_real_per_cm": ["10i"]}, {"point": "saddle 1", "what": "Between the two ends of its descents, Si3–F8 forms, H24 moves from F8 to O9, H26 moves from O12 to O2 and H29 moves from O9 to O11.", "unstable_mode_per_cm": "213i", "that_mode_mostly_changes": ["F8–H24", "Si3–F8", "O9–H24"], "free_energy_at_25_C_kJ_per_mol": {"ωB97M-V": 75.0, "PBE0-D3(BJ)": 80.3, "r²SCAN-D4": 74.7, "LC-ωPBE-D3(BJ)": 78.2, "ωB97M-V in C-PCM": 85.6}, "energy_without_thermal_terms_by_ωB97M-V_kJ_per_mol": 4.1, "centre": "Si3", "centre's_charge": 1.65, "centre's_neighbours": [{"atoms": "Si3–O6", "group": "O(Si), which leaves", "length_ang": 1.633, "bond_order": 0.73, "charge": -1.01, "hydrogen_bonds_accepted": 0}, {"atoms": "Si3–O2", "group": "O(Si)", "length_ang": 1.728, "bond_order": 0.57, "charge": -0.98, "hydrogen_bonds_accepted": 1, "angle_from_the_leaving_atom": 100}, {"atoms": "Si3–O4", "group": "O(Si)", "length_ang": 1.634, "bond_order": 0.73, "charge": -1.0, "hydrogen_bonds_accepted": 0, "angle_from_the_leaving_atom": 116}, {"atoms": "Si3–F8", "group": "F", "length_ang": 2.181, "bond_order": 0.21, "charge": -0.59, "hydrogen_bonds_accepted": 1, "angle_from_the_leaving_atom": 83}, {"atoms": "Si3–H16", "group": "H", "length_ang": 1.461, "bond_order": 0.84, "charge": -0.2, "angle_from_the_leaving_atom": 117}], "other_changing_bonds": [{"atoms": "O2–H26", "length_ang": 1.519, "bond_order": 0.18}, {"atoms": "F8–H24", "length_ang": 1.212, "bond_order": 0.34}, {"atoms": "O9–H24", "length_ang": 1.142, "bond_order": 0.48}, {"atoms": "O9–H29", "length_ang": 1.024, "bond_order": 0.66}, {"atoms": "O11–H29", "length_ang": 1.555, "bond_order": 0.18}, {"atoms": "O12–H26", "length_ang": 1.036, "bond_order": 0.64}]}, {"point": "intermediate 1", "what": "an adduct", "molecules": "Si₄H₁₁O₃F + H₃O⁺ + 3 H₂O", "free_energy_at_25_C_kJ_per_mol": {"ωB97M-V": 49.6, "PBE0-D3(BJ)": 56.9, "r²SCAN-D4": 55.1, "LC-ωPBE-D3(BJ)": 54.9, "ωB97M-V in C-PCM": 53.5}, "energy_without_thermal_terms_by_ωB97M-V_kJ_per_mol": -28.0, "note": "It's the same molecule as intermediate 2, but for its conformer and any protons away from the centre, with a like group named as the one that leaves. So no saddle need be crossed between them.", "centre": "Si3", "centre's_charge": 1.67, "centre's_neighbours": [{"atoms": "Si3–O6", "group": "O(Si), which leaves", "length_ang": 1.668, "bond_order": 0.67, "charge": -0.99, "hydrogen_bonds_accepted": 1}, {"atoms": "Si3–O2", "group": "OH(Si)", "length_ang": 2.018, "bond_order": 0.32, "charge": -0.85, "hydrogen_bonds_accepted": 0, "angle_from_the_leaving_atom": 87}, {"atoms": "Si3–O4", "group": "O(Si)", "length_ang": 1.639, "bond_order": 0.72, "charge": -1.0, "hydrogen_bonds_accepted": 0, "angle_from_the_leaving_atom": 117}, {"atoms": "Si3–F8", "group": "F", "length_ang": 1.699, "bond_order": 0.51, "charge": -0.6, "hydrogen_bonds_accepted": 1, "angle_from_the_leaving_atom": 95}, {"atoms": "Si3–H16", "group": "H", "length_ang": 1.463, "bond_order": 0.84, "charge": -0.2, "angle_from_the_leaving_atom": 117}]}, {"point": "intermediate 2", "what": "an adduct", "molecules": "Si₄H₁₁O₃F + H₃O⁺ + 3 H₂O", "free_energy_at_25_C_kJ_per_mol": {"ωB97M-V": 51.1, "PBE0-D3(BJ)": 58.1, "r²SCAN-D4": 56.3, "LC-ωPBE-D3(BJ)": 56.2, "ωB97M-V in C-PCM": 55.2}, "energy_without_thermal_terms_by_ωB97M-V_kJ_per_mol": -28.0, "note": "It's the same molecule as intermediate 1, but for its conformer and any protons away from the centre, with a like group named as the one that leaves. So no saddle need be crossed between them.", "centre": "Si3", "centre's_charge": 1.67, "centre's_neighbours": [{"atoms": "Si3–O6", "group": "OH(Si), which leaves", "length_ang": 2.017, "bond_order": 0.32, "charge": -0.85, "hydrogen_bonds_accepted": 0}, {"atoms": "Si3–O2", "group": "O(Si)", "length_ang": 1.668, "bond_order": 0.67, "charge": -0.99, "hydrogen_bonds_accepted": 1, "angle_from_the_leaving_atom": 87}, {"atoms": "Si3–O4", "group": "O(Si)", "length_ang": 1.638, "bond_order": 0.72, "charge": -1.0, "hydrogen_bonds_accepted": 0, "angle_from_the_leaving_atom": 84}, {"atoms": "Si3–F8", "group": "F", "length_ang": 1.698, "bond_order": 0.51, "charge": -0.6, "hydrogen_bonds_accepted": 1, "angle_from_the_leaving_atom": 178}, {"atoms": "Si3–H16", "group": "H", "length_ang": 1.463, "bond_order": 0.84, "charge": -0.2, "angle_from_the_leaving_atom": 84}]}, {"point": "saddle 2", "what": "Between the two ends of its descents, Si3–O6 breaks.", "unstable_mode_per_cm": "58i", "that_mode_mostly_changes": ["Si3–O6"], "free_energy_at_25_C_kJ_per_mol": {"ωB97M-V": 49.0, "PBE0-D3(BJ)": 57.9, "r²SCAN-D4": 56.7, "LC-ωPBE-D3(BJ)": 56.3, "ωB97M-V in C-PCM": 52.4}, "energy_without_thermal_terms_by_ωB97M-V_kJ_per_mol": -26.9, "note": "By ωB97M-V, with the thermal terms, it lies under a neighbouring minimum, and so is no barrier from that side.", "centre": "Si3", "centre's_charge": 1.69, "centre's_neighbours": [{"atoms": "Si3–O6", "group": "OH(Si), which leaves", "length_ang": 2.255, "bond_order": 0.2, "charge": -0.87, "hydrogen_bonds_accepted": 0}, {"atoms": "Si3–O2", "group": "O(Si)", "length_ang": 1.654, "bond_order": 0.69, "charge": -0.99, "hydrogen_bonds_accepted": 1, "angle_from_the_leaving_atom": 83}, {"atoms": "Si3–O4", "group": "O(Si)", "length_ang": 1.624, "bond_order": 0.74, "charge": -1.0, "hydrogen_bonds_accepted": 0, "angle_from_the_leaving_atom": 82}, {"atoms": "Si3–F8", "group": "F", "length_ang": 1.665, "bond_order": 0.55, "charge": -0.59, "hydrogen_bonds_accepted": 1, "angle_from_the_leaving_atom": 177}, {"atoms": "Si3–H16", "group": "H", "length_ang": 1.457, "bond_order": 0.85, "charge": -0.19, "angle_from_the_leaving_atom": 79}]}, {"point": "the products' complex", "molecules": "Si₃H₇O₂F + SiH₄O + H₃O⁺ + 3 H₂O", "free_energy_at_25_C_kJ_per_mol": {"ωB97M-V": 22.4, "PBE0-D3(BJ)": 25.5, "r²SCAN-D4": 27.7, "LC-ωPBE-D3(BJ)": 26.6, "ωB97M-V in C-PCM": 27.9}, "energy_without_thermal_terms_by_ωB97M-V_kJ_per_mol": -45.7, "centre": "Si3", "centre's_charge": 1.74, "centre's_neighbours": [{"atoms": "Si3–O6", "group": "OH(Si), which leaves", "length_ang": 3.256, "bond_order": 0, "charge": -0.87, "hydrogen_bonds_accepted": 1}, {"atoms": "Si3–O2", "group": "O(Si)", "length_ang": 1.629, "bond_order": 0.73, "charge": -1.01, "hydrogen_bonds_accepted": 1}, {"atoms": "Si3–O4", "group": "O(Si)", "length_ang": 1.604, "bond_order": 0.77, "charge": -1.01, "hydrogen_bonds_accepted": 0}, {"atoms": "Si3–F8", "group": "F", "length_ang": 1.616, "bond_order": 0.62, "charge": -0.58, "hydrogen_bonds_accepted": 0}, {"atoms": "Si3–H16", "group": "H", "length_ang": 1.459, "bond_order": 0.86, "charge": -0.19}]}], "barrier": {"at_25_C_kJ_per_mol": {"ωB97M-V": 75.0, "PBE0-D3(BJ)": 80.3, "r²SCAN-D4": 74.7, "LC-ωPBE-D3(BJ)": 78.2, "ωB97M-V in C-PCM": 85.6}, "range_over_the_methods_kJ_per_mol": 10.9, "that_range_as_percent_of_ωB97M-V's_barrier": 15, "by_ωB97M-V_it_runs": "from the separate reactants to saddle 1", "its_parts_by_ωB97M-V_kJ_per_mol": {"energy_in_a_vacuum": 11.5, "the_continuum": -7.4, "zero_point_energy": 11.2, "thermal_enthalpy": -1.4, "minus_T_times_entropy": 61.2}, "the_same_rise_by_the_structures'_B3LYP-D4_kJ_per_mol": 80.3, "the_same_rise_in_repeats_kJ_per_mol": {"ωB97M-V/def2-QZVPPD": 77.5, "ωB97M-V by Psi4": 73.8}}, "rates": [{"celsius": 25, "barrier_by_ωB97M-V_kJ_per_mol": 75.0, "log10_of_the_rate_per_second_with_1_mol_per_L_of_etchant_with_its_parts_together": {"ωB97M-V": -0.3, "PBE0-D3(BJ)": -1.3, "r²SCAN-D4": -0.3, "LC-ωPBE-D3(BJ)": -0.9, "ωB97M-V in C-PCM": -2.2}}, {"celsius": 80, "barrier_by_ωB97M-V_kJ_per_mol": 86.1, "log10_of_the_rate_per_second_with_1_mol_per_L_of_etchant_with_its_parts_together": {"ωB97M-V": 0.1, "PBE0-D3(BJ)": -0.7, "r²SCAN-D4": 0.2, "LC-ωPBE-D3(BJ)": -0.4, "ωB97M-V in C-PCM": -1.4}}], "another_path": {"mechanism": "associative: the centre takes a new group, and the bond breaks afterwards", "points": ["the reactants' complex", {"point": "saddle 3", "what": "Between the two ends of its descents, Si3–F8 forms, H23 moves from F8 to O12, H25 moves from O11 to O6 and H31 moves from O12 to O10.", "unstable_mode_per_cm": "216i", "that_mode_mostly_changes": ["F8–H23", "Si3–F8", "O12–H23"], "free_energy_at_25_C_kJ_per_mol": {"ωB97M-V": 75.5, "PBE0-D3(BJ)": 81.3, "r²SCAN-D4": 75.2, "LC-ωPBE-D3(BJ)": 79.1, "ωB97M-V in C-PCM": 84.9}, "energy_without_thermal_terms_by_ωB97M-V_kJ_per_mol": 4.4, "centre": "Si3", "centre's_charge": 1.65, "centre's_neighbours": [{"atoms": "Si3–O6", "group": "O(Si), which leaves", "length_ang": 1.727, "bond_order": 0.57, "charge": -0.98, "hydrogen_bonds_accepted": 1}, {"atoms": "Si3–O2", "group": "O(Si)", "length_ang": 1.634, "bond_order": 0.73, "charge": -1.01, "hydrogen_bonds_accepted": 0, "angle_from_the_leaving_atom": 100}, {"atoms": "Si3–O4", "group": "O(Si)", "length_ang": 1.634, "bond_order": 0.73, "charge": -1.0, "hydrogen_bonds_accepted": 0, "angle_from_the_leaving_atom": 97}, {"atoms": "Si3–F8", "group": "F", "length_ang": 2.185, "bond_order": 0.21, "charge": -0.59, "hydrogen_bonds_accepted": 1, "angle_from_the_leaving_atom": 176}, {"atoms": "Si3–H16", "group": "H", "length_ang": 1.461, "bond_order": 0.84, "charge": -0.2, "angle_from_the_leaving_atom": 98}], "other_changing_bonds": [{"atoms": "O6–H25", "length_ang": 1.525, "bond_order": 0.18}, {"atoms": "F8–H23", "length_ang": 1.206, "bond_order": 0.34}, {"atoms": "O10–H31", "length_ang": 1.557, "bond_order": 0.18}, {"atoms": "O11–H25", "length_ang": 1.034, "bond_order": 0.64}, {"atoms": "O12–H23", "length_ang": 1.147, "bond_order": 0.48}, {"atoms": "O12–H31", "length_ang": 1.024, "bond_order": 0.66}]}, "intermediate 2", "saddle 2", "the products' complex"], "barrier_at_25_C_kJ_per_mol": {"ωB97M-V": 75.5, "PBE0-D3(BJ)": 81.3, "r²SCAN-D4": 75.2, "LC-ωPBE-D3(BJ)": 79.1, "ωB97M-V in C-PCM": 84.9}}, "net_reaction": {"about": "That bond's reaction with the neutral reagent, between separate molecules in the continuum with no explicit water, each at 1 mol/L but for water, which is pure. Against eight measured equilibria, ωB97M-V's net reactions are 28 kJ/mol (109%) too favourable for the four in which HF replaces a borate's OH, and 6 (47%) off on average for the rest. Against the NBS tables (Wagman et al., J. Phys. Chem. Ref. Data 11, Suppl. 2, 1982), ωB97M-V in SMD hydrates a lone HF 14 kJ/mol (43%) too weakly, and a water 4 kJ/mol (16%) too strongly, which by itself makes the side with HF too high.", "smiles": "F + [SiH3]O[SiH](O[SiH3])O[SiH3] >> F[SiH](O[SiH3])O[SiH3] + O[SiH3]", "free_energy_at_25_C_kJ_per_mol": {"ωB97M-V": -27.5, "PBE0-D3(BJ)": -24.4, "r²SCAN-D4": -30.1, "LC-ωPBE-D3(BJ)": -22.9, "CCSD(T)": -25.9, "ωB97M-V in C-PCM": -24.7}, "energy_without_thermal_terms_by_ωB97M-V_kJ_per_mol": -21.6}, "other_saddles_or_held_points": {"about": "These are the structures' own B3LYP-D4 energies, with no thermal terms, above the reactants' complex. None is on the paths above.", "list": [{"between": ["intermediate 1", "an adduct"], "is_a_saddle": true, "energy_kJ_per_mol": 30.3, "changing_bonds_ang": ["O–H 1.24", "O–H 1.18"]}, {"between": ["intermediate 2", "an adduct"], "is_a_saddle": true, "energy_kJ_per_mol": 36.4, "changing_bonds_ang": ["O–H 1.19", "O–H 1.23"]}, {"between": ["the products' complex", "an adduct"], "is_a_saddle": true, "energy_kJ_per_mol": 38.0, "changing_bonds_ang": ["Si–O 1.86", "O–H 1.26", "O–H 1.09", "O–H 1.16", "O–H 1.38"]}, {"between": ["the reactants' complex", "an adduct"], "is_a_saddle": true, "energy_kJ_per_mol": 40.5, "changing_bonds_ang": ["Si–F 2.12", "F–H 1.24", "O–H 1.12", "O–H 1.37", "O–H 1.09"]}]}, "starts_in_the_search": 9663, "series": ["Si(OSiH₃)₂R–OSiH₃, in which what changes is the group R on the centre", "Si–OSiH₃, with OSiH₃ or H on the centre, in which what changes is the number of H groups on the centre", "SiH(OSiH₃)₂–OSiH₃ with each etchant"], "structures_ang": {"the separate cluster": ["Si 1.276 -0.475 -2.249", "O 0.045 0.480 -1.705", "Si -1.075 0.769 -0.561", "O -0.399 1.595 0.669", "Si 0.950 1.862 1.581", "O -1.669 -0.642 -0.009", "Si -1.509 -1.902 1.044", "H 1.302 -1.741 -1.478", "H 2.558 0.246 -2.074", "H 1.051 -0.760 -3.684", "H -2.163 1.560 -1.137", "H 2.108 1.162 0.973", "H 0.714 1.347 2.949", "H 1.207 3.319 1.628", "H -1.102 -3.111 0.291", "H -2.815 -2.134 1.702", "H -0.480 -1.574 2.061"], "the reactants' complex": ["Si -3.154 -0.180 -1.144", "O -1.682 -0.080 -1.890", "Si -0.146 -0.556 -2.035", "O 0.132 -1.820 -1.026", "Si 0.626 -3.413 -1.029", "O 0.807 0.682 -1.549", "Si 2.322 0.962 -0.913", "F 1.308 2.228 2.996", "O -0.867 1.798 1.622", "O 1.792 -0.112 2.953", "O -0.755 2.911 -0.645", "O -0.457 -0.774 1.549", "H -3.320 0.984 -0.247", "H -4.199 -0.167 -2.192", "H -3.227 -1.437 -0.364", "H 0.151 -0.930 -3.420", "H -0.361 -4.191 -0.249", "H 1.960 -3.488 -0.393", "H 0.688 -3.894 -2.427", "H 2.256 2.244 -0.183", "H 3.303 1.045 -2.019", "H 2.680 -0.145 0.003", "H 1.577 1.214 2.988", "H -0.777 0.792 1.514", "H -0.847 2.255 0.686", "H -0.061 2.089 2.136", "H 1.021 -0.487 2.455", "H 2.577 -0.314 2.416", "H -1.628 3.060 -1.043", "H -0.318 2.243 -1.209", "H -1.148 -1.313 1.966", "H -0.256 -1.206 0.692"], "saddle 1": ["Si -0.245 -2.240 2.610", "O 0.092 -0.888 1.692", "Si 0.603 -0.802 0.043", "O 0.837 -2.403 -0.183", "Si 1.094 -3.500 -1.390", "O -0.740 -0.169 -0.637", "Si -2.322 0.171 -0.339", "F 1.379 -0.659 -1.990", "O 0.567 1.208 -3.172", "O 0.883 2.926 1.015", "O -0.375 2.945 -1.513", "O -0.169 1.411 2.771", "H 0.977 -3.049 2.822", "H -0.738 -1.730 3.910", "H -1.293 -3.062 1.965", "H 1.742 0.095 0.219", "H 0.902 -4.837 -0.779", "H 0.114 -3.324 -2.487", "H 2.475 -3.403 -1.915", "H -2.438 1.255 0.665", "H -3.016 -1.038 0.170", "H -2.941 0.600 -1.613", "H 0.058 2.925 -0.630", "H 0.948 0.295 -2.600", "H -0.172 0.933 -3.740", "H -0.078 0.462 2.366", "H 1.784 2.596 0.851", "H 0.996 3.847 1.305", "H 0.194 1.897 -2.511", "H -0.243 3.848 -1.840", "H 0.246 2.077 2.092", "H -1.121 1.612 2.840"], "intermediate 1": ["Si -0.620 -1.273 3.041", "O -0.386 -0.251 1.721", "Si 0.622 -0.709 0.034", "O 0.592 -2.230 0.642", "Si 1.039 -3.771 0.246", "O -0.723 -0.207 -0.815", "Si -2.357 -0.513 -0.641", "F 1.524 -1.091 -1.354", "O 2.129 0.948 -3.165", "O -0.837 2.260 1.869", "O 0.003 1.962 -2.236", "O 0.539 3.513 -0.239", "H -1.514 -2.384 2.659", "H 0.679 -1.778 3.532", "H -1.262 -0.432 4.076", "H 1.560 0.322 0.479", "H 0.611 -4.642 1.363", "H 0.369 -4.190 -1.008", "H 2.509 -3.850 0.078", "H -2.980 0.535 0.198", "H -2.548 -1.845 -0.027", "H -2.937 -0.479 -2.001", "H 0.241 2.625 -1.495", "H 2.091 0.106 -2.667", "H 2.084 0.701 -4.103", "H -0.367 2.723 1.137", "H -0.578 0.756 1.816", "H -1.779 2.432 1.714", "H 0.882 1.631 -2.685", "H -0.367 1.159 -1.770", "H 1.489 3.525 -0.035", "H 0.292 4.446 -0.362"], "intermediate 2": ["Si 1.882 -1.351 -0.839", "O 0.363 -0.987 -0.246", "Si -0.172 0.065 0.932", "O 0.788 0.244 2.247", "Si 1.064 -0.427 3.732", "O 1.048 1.451 0.121", "Si 2.228 2.341 0.932", "F -1.237 -1.052 1.640", "O -2.175 0.753 -2.704", "O -1.746 -1.625 -1.784", "O 0.269 2.059 -2.235", "O -3.322 -2.108 0.132", "H 2.203 -0.475 -1.987", "H 1.827 -2.761 -1.284", "H 2.884 -1.183 0.234", "H -1.239 1.000 0.575", "H 1.349 -1.874 3.591", "H 2.239 0.266 4.305", "H -0.114 -0.233 4.610", "H 1.630 3.052 2.081", "H 2.735 3.314 -0.062", "H 3.315 1.443 1.369", "H -2.715 -1.832 0.851", "H -2.879 1.207 -2.210", "H 0.760 1.728 -0.827", "H -2.450 0.792 -3.636", "H -1.978 -0.713 -2.182", "H -0.903 -1.481 -1.266", "H -0.587 1.608 -2.422", "H 0.893 1.700 -2.886", "H -2.462 -1.867 -1.066", "H -3.497 -3.051 0.284"], "saddle 2": ["Si 1.825 -1.223 -1.031", "O 0.341 -1.018 -0.278", "Si -0.160 -0.103 1.005", "O 0.913 0.037 2.215", "Si 1.471 -0.670 3.601", "O 1.182 1.452 0.075", "Si 2.332 2.330 0.907", "F -1.216 -1.205 1.670", "O -2.258 0.689 -2.646", "O -1.818 -1.692 -1.752", "O 0.031 2.273 -2.119", "O -3.404 -2.215 0.148", "H 1.830 -2.621 -1.517", "H 2.916 -1.017 -0.057", "H 1.948 -0.300 -2.177", "H -1.118 0.963 0.745", "H 1.917 -2.053 3.309", "H 2.610 0.143 4.078", "H 0.398 -0.694 4.622", "H 1.738 2.963 2.106", "H 2.839 3.381 -0.008", "H 3.433 1.428 1.303", "H -2.813 -1.981 0.890", "H -3.023 1.095 -2.204", "H 0.765 1.827 -0.765", "H -2.470 0.719 -3.595", "H -2.048 -0.772 -2.137", "H -0.971 -1.559 -1.241", "H -0.280 3.190 -2.075", "H -0.775 1.736 -2.294", "H -2.532 -1.944 -1.038", "H -3.604 -3.158 0.262"], "the products' complex": ["Si -0.866 2.047 1.372", "O 0.508 1.828 0.452", "Si 2.001 1.179 0.510", "O 2.112 -0.007 1.584", "Si 1.795 -1.037 2.834", "O 0.403 -1.343 -0.788", "Si 1.572 -2.496 -1.040", "F 2.987 2.359 1.009", "O -3.216 -0.108 -1.078", "O -1.719 -1.702 0.697", "O -0.983 0.068 -2.425", "O -0.174 2.488 -2.298", "H -2.009 2.121 0.439", "H -1.012 0.901 2.298", "H -0.736 3.308 2.136", "H 2.454 0.798 -0.823", "H 1.571 -0.243 4.064", "H 0.588 -1.832 2.520", "H 2.965 -1.925 3.005", "H 0.992 -3.710 -1.666", "H 2.207 -2.873 0.245", "H 2.569 -1.885 -1.946", "H -1.884 0.041 -1.962", "H -3.973 -0.512 -1.532", "H -1.667 -1.322 1.587", "H -3.538 0.744 -0.740", "H -0.349 -1.515 -0.139", "H -2.352 -1.136 0.202", "H -0.652 1.044 -2.418", "H -0.355 -0.481 -1.834", "H 0.578 2.687 -2.879", "H 0.184 2.513 -1.390"], "saddle 3": ["Si 1.486 -1.496 -1.126", "O 0.487 -0.970 0.073", "Si 0.091 0.387 0.894", "O 0.760 0.543 2.376", "Si 0.768 -0.183 3.860", "O 1.087 1.536 0.077", "Si 2.495 2.258 0.609", "F -1.273 -0.965 1.937", "O -1.971 0.856 -2.394", "O -1.906 -1.935 -1.932", "O 0.192 2.181 -2.232", "O -2.219 -2.605 0.540", "H 2.899 -1.223 -0.766", "H 1.172 -0.816 -2.404", "H 1.287 -2.955 -1.270", "H -1.209 0.987 0.603", "H 1.012 -1.639 3.740", "H 1.886 0.435 4.613", "H -0.498 0.068 4.584", "H 2.219 3.183 1.731", "H 3.020 3.019 -0.548", "H 3.478 1.233 1.026", "H -1.743 -1.814 1.220", "H -2.587 1.200 -1.725", "H 0.572 1.953 -1.298", "H -2.424 0.980 -3.246", "H -2.624 -2.281 -2.485", "H -1.911 -0.963 -2.082", "H 0.006 3.138 -2.258", "H -0.707 1.671 -2.341", "H -2.096 -2.337 -0.440", "H -1.749 -3.447 0.664"]}, "run_times": ["search by a learned potential (OrbMol-v2) plus a model of solvation (32 atoms): 1,085 s on 32 vCPUs (AMD EPYC).", "convergence of saddles, with the descents to their ends, by B3LYP-D4 in C-PCM water, in PySCF, 7 runs (32 atoms): 550 to 1,148 s each on 16 vCPUs (AMD EPYC, Intel Xeon).", "relaxation of the lowest candidates by B3LYP-D4 in C-PCM water, in PySCF, 4 runs (32 atoms): 578 to 707 s each on 16 vCPUs (Intel Xeon).", "vibrations by B3LYP-D4 in C-PCM water, in PySCF, 7 runs (32 atoms): 676 to 1,720 s each on 32 vCPUs (AMD EPYC, Intel Xeon).", "def2-TZVPD single points in PySCF, in four functionals in SMD water, and in ωB97M-V also in C-PCM and a vacuum, 9 runs (32 atoms): 604 to 1,193 s each on 8 vCPUs (AMD EPYC, Intel Xeon).", "search by a learned potential (OrbMol-v2) plus a model of solvation, 3 runs (13 to 17 atoms): 126 to 392 s each on 16 vCPUs (AMD EPYC).", "relaxation of the lowest candidates by B3LYP-D4 in C-PCM water, in PySCF (17 atoms): 175 s on 8 vCPUs (AMD EPYC).", "vibrations by B3LYP-D4 in C-PCM water, in PySCF, 2 runs (13 to 17 atoms): 113 to 191 s each on 16 vCPUs (AMD EPYC, Intel Xeon).", "relaxation of the lowest candidates by B3LYP-D4 in C-PCM water, in PySCF, 4 runs (2 to 15 atoms): 12 to 241 s each on 4 vCPUs (AMD EPYC, Intel Xeon).", "vibrations by B3LYP-D4 in C-PCM water, in PySCF, 3 runs (2 to 15 atoms): 7 to 311 s each on 4 vCPUs (AMD EPYC).", "search by a learned potential (OrbMol-v2) plus a model of solvation, 2 runs (2 to 6 atoms): 11 to 18 s each on 4 vCPUs (AMD EPYC).", "ωB97M-V/def2-QZVPPD single point in SMD water, in PySCF, 7 runs (32 atoms): 230 to 663 s each on 32 vCPUs (AMD EPYC).", "def2-TZVPD single points in PySCF, in four functionals in SMD water, and in ωB97M-V also in C-PCM and a vacuum, 5 runs (2 to 17 atoms): 11 to 277 s each on 4 vCPUs (AMD EPYC).", "ωB97M-V/def2-QZVPPD single point in SMD water, in PySCF (17 atoms): 111 s on 8 vCPUs (Intel Xeon).", "ωB97M-V/def2-QZVPPD single point in SMD water, in PySCF (15 atoms): 108 s on 4 vCPUs (AMD EPYC)."]}